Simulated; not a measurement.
{"formula": "Cu3Ag", "space_group": "C2/c", "property": "plasma frequency and Fermi velocity", "method": {"name": "r²SCAN", "program": "The DFT code and BoltzTraP2 26.3.1", "known_error": "In our tests on 28 metals, its plasma frequencies missed the measured ones by 13% in the median and were mostly too high, most of all in the magnets Fe and FeSn, at 1.7 and 2.6 times the measured."}, "notes": ["The sums over the Fermi surface are at 300 K, without spin–orbit coupling. The plasma frequency is Drude's, unscreened. All electrons are taken to have one mean free path λ, which isn't calculated. Correlations that make electrons heavier are left out."], "caution": "Some of these results are doubtful; see the notes after them.", "structure": {"cell": {"a": 9.139, "b": 5.283, "c": 4.598, "beta": 110.66}, "sites": [["Cu", "4e", 0, 0.1229, 0.25], ["Cu", "8f", 0.2456, 0.1184, 0.7308], ["Ag", "4e", 0, 0.6358, 0.25]], "relaxed_in": "r²SCAN", "starting_structure": "a calculated one from the Open Quantum Materials Database"}, "values": {"plasma_frequency_eV": 8.27, "rms_fermi_velocity_1e5_m_per_s": 11.0, "resistivity_times_mean_free_path_1e-16_ohm_m2": 8.2, "lowest_plasma_frequency_eV": 7.81, "highest_plasma_frequency_eV": 8.59, "resistivity_times_mean_free_path_along_best_axis_1e-16_ohm_m2": 7.65, "resistivity_times_mean_free_path_along_worst_axis_1e-16_ohm_m2": 8.93}, "ground_state": {"method": "r²SCAN", "program": "dft", "energy_above_hull_meV_per_atom": 105, "magnetic_order": "none"}, "notes_on_the_results": {"notes": ["The plasma frequency is 8.59 eV at 9° from the normal to the ab plane, 8.38 along b and 7.81 at 9° from a, with a root mean square of 8.27. On their own k-mesh, these sums have 0.28 states per eV and atom at the Fermi level.", "The resistivity times λ is 7.65 × 10⁻¹⁶ Ω m² at 10° from c, 8.13 along b and 8.93 at 10° from the normal to the bc plane, with a harmonic mean of 8.20.", "A check of the slopes at some points suggests that the interpolation makes the plasma frequency about 4% too low.", "The remaining notes are on the crystal's structure and ground state.", "Another structure of this formula, one from OQMD in space group P4/nmm, lies 47 meV per atom below the crystal."]}, "run_times": {"this_property": ["r²SCAN single point with band energies, 26 runs (8 atoms, 448 k-points): from 9 s (bands at 320 k-points) to 33 s (bands at 971 k-points) on 16 vCPUs, summing to 10 min.", "BoltzTraP2, band interpolation and Boltzmann transport, 3 runs (8 atoms, 4 bands): from 10 s (208 irreducible k-points) to 25 s (1,459 irreducible k-points) on 4 vCPUs (Intel Xeon), summing to 46 s.", "BoltzTraP2, band interpolation and Boltzmann transport, 2 runs (8 atoms, 4 bands): 61 s (4,376 irreducible k-points) and 7.5 min (12,618 irreducible k-points) on 32 vCPUs (Intel Xeon).", "Together these used 7.3 vCPU-hours."]}}